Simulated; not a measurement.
{"formula": "KLi4AlO4", "space_group": "P2_1/c", "property": "band gap", "method": {"name": "HSE06, without phonons or spin–orbit coupling, but for the values that name the coupling", "program": "dft", "known_error": "In our tests on crystals other than halides to which it gave 4 to 6 eV, HSE06 missed 14 measured band gaps by 0.4 eV on average, nearly always too narrow, and 28 edges of absorption by as much, either way."}, "values": {"band_gap_eV": 5.86, "gap_type": "direct", "valence_top_at": "Γ", "conduction_bottom_at": "Γ", "least_direct_gap_eV": 5.86, "band_gap_with_spin_orbit_eV": 5.86}, "structure": {"cell": {"a": 5.514, "b": 15.331, "c": 10.985, "beta": 109.67}, "sites": [["K", "4e", 0.0489, 0.073, 0.1673], ["K", "4e", 0.4062, 0.7026, 0.2733], ["Li", "4e", 0.0607, 0.5772, 0.0427], ["Li", "4e", 0.0884, 0.6231, 0.7712], ["Li", "4e", 0.1073, 0.7389, 0.4777], ["Li", "4e", 0.2144, 0.1613, 0.6261], ["Li", "4e", 0.3113, 0.5205, 0.9232], ["Li", "4e", 0.328, 0.6205, 0.6276], ["Li", "4e", 0.3587, 0.0661, 0.9772], ["Li", "4e", 0.4718, 0.1535, 0.4924], ["Al", "4e", 0.1899, 0.2268, 0.8799], ["Al", "4e", 0.3841, 0.0165, 0.7033], ["O", "4e", 0.038, 0.1341, 0.9211], ["O", "4e", 0.0485, 0.0366, 0.6394], ["O", "4e", 0.0661, 0.2371, 0.7091], ["O", "4e", 0.0982, 0.1814, 0.4497], ["O", "4e", 0.4414, 0.5639, 0.1017], ["O", "4e", 0.4498, 0.6099, 0.8251], ["O", "4e", 0.4706, 0.7157, 0.5515], ["O", "4e", 0.4981, 0.0031, 0.1314]], "relaxed_in": "r²SCAN", "starting_structure": "a calculated one from the Materials Project"}, "ground_state": {"method": "r²SCAN", "program": "dft", "energy_above_hull_meV_per_atom": 3, "band_gap_eV": 4.92, "magnetic_order": "none"}, "notes_on_the_results": {"notes": ["Spin–orbit coupling doesn't change the gap in r²SCAN on this structure, and so is taken not to change HSE06's."]}, "run_times": {"this_property": ["HSE06 single point with band energies (80 atoms, 8 k-points, bands at 4 k-points): 49 s on 32 vCPUs (AMD EPYC).", "r²SCAN+SOC single point with band energies (80 atoms, 12 k-points, with a search for the band edges over many further k-points): 60 s on 16 vCPUs (AMD EPYC).", "Together these used 42 vCPU-minutes.", "Of these, the runs added for a study of the band edges with spin–orbit coupling (methods run: r²SCAN+SOC) used 16 vCPU-minutes.", "A calculation may also rest on runs that weren't added for it."]}}